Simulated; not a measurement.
{"film": "organosilicate glass (SiCOH) with two methyl groups to three Si", "guest": "Zr", "method": "Plane-wave PAW DFT in our DFT code, at Γ, in fixed periodic cells with one added atom of the guest. Many starts were proposed by a learned potential, and r²SCAN found every structure here, with a cutoff of 330 eV, coarse grids and a held total spin. Energies are single points at those structures, with a free spin and the program's search for lower electronic states, in r²SCAN, r²SCAN+rVV10 and PBEsol at 570 eV, and in HSE06 and DD-PBE0 at 510 eV. (The cutoffs are smooth, and the program's warnings quote their upper ends, 10% higher.) Another method may prefer another site, spin or path than r²SCAN's. DD-PBE0 is PBE0 with 1/ε∞ of exact exchange, here 0.48. A full shell with a wide gap was tested for a magnetic state only in r²SCAN. There is no spin–orbit coupling, and no thermal or zero-point term. A cell's highest filled and lowest empty Kohn–Sham levels are given where they lie at the guest, shifted for its images, which can put them outside the gap.", "cells": "The film is modelled by 5 periodic cells, with no surface, which were chosen from 12 for a low energy and a wide gap. Each was built from chosen groups, with no dangling bond, by Wooten, Winer and Weaire's bond switching on our own rough springs, at a chosen 1.45 g/cm³, so its chemistry is assumed, and a deposited film has more defects. The learned potential PET-MAD-S 1.6 then relaxed each, with or without a brief anneal, and kept whichever of 50 or more local disturbances lowered it, and r²SCAN+rVV10 relaxed it to zero stress. This record uses 4 of them.", "check_against_measurements": "We found no measured energy of solution or charge level to check these against. Ten ions' bonds in silica, two silicate glasses and As₂Se₃ were a mean of 3.7% from those in X-ray absorption, and mostly too long, which missed our mark of 3%. The measured ions have compensating charges nearby, which these lack, and six are in a glass of another composition.", "known_errors": "Cells scatter by a median 0.14 eV, and in 10 trials another seed's first search moved the stablest energy by a mean of 0.15 eV (each about 6% of a typical one), and at worst by 0.65 eV. In cells four times as large, 9 energies at charge +1 moved by a mean of 0.02 eV (about 1%), 16 at +2 by 0.10 eV (2%), and 10 at higher charges by 0.25 eV (5%), and at worst by 0.53 eV. About a tenth of charged sites have a potential that is centred away from the guest, and can be further off. VASP's r²SCAN, at the same structures, differed from 21 energies of solution by a mean of 0.04 eV (1.5%). A search twice as hard found a site over 0.1 eV lower for 16 of 81 charges, and ended that much higher for 3. Real films have rarer and deeper sites, and other defects, than a few small cells do, and their density may differ.", "film_alone": {"atoms_in_a_cell": {"Si": 27, "C": 18, "O": 45, "H": 54}, "density_g_per_cm3": 1.6, "r²SCAN_permittivity_at_Γ_as_a_median_of_three_cells": {"static": 3.08, "optical": 2.09}, "gap_at_Γ_eV": {"r²SCAN": 6.3, "r²SCAN+rVV10": 6.16, "PBEsol": 5.66, "HSE06": 7.13, "DD-PBE0": 9.95}}, "definitions": "An energy of solution is that of moving one atom from its own crystal (hcp Zr, relaxed in each semilocal method on a dense mesh), or from the vacuum, to the lowest site found in a cell. Any electrons go to or from the middle of that method's gap. A real contact sets another Fermi level, and each eV higher adds the charge × 1 eV, so a negative energy needn't mean that the metal dissolves. A charge is the whole cell's, and needn't be the guest's oxidation state. Its images are corrected by Kumagai and Oba's scheme. Charges from 0 to +2 were tried. A learned potential relaxed over 100 starts in a cell, in its voids and its bonds, and at each charge r²SCAN relaxed the lowest few and some others. The guest replaces no atom, so a slow reaction with the film could end lower. A charge has values only if r²SCAN leaves no loose electron, hole or spin in the film in at least half of the cells, though the film's own bonds may take up or give a pair of electrons. A level under 0 or over the gap lies in a band. Two of the film's atoms count as bonded up to 0.33 Å over their covalent radii's sum, unless both are Si, Ge, B or P and they share two or more N, O or C neighbours. A bond is listed as broken or made only if their distance also changes by over 0.5 Å, and a metal's contacts with metals, Si or Ge aren't listed.", "stablest_charge_at_mid-gap": {"r²SCAN+rVV10": "+1", "HSE06": "+1", "DD-PBE0": "+1"}, "its_mean_energy_of_solution_eV": {"from_the_free_atom": {"r²SCAN": -4.35, "r²SCAN+rVV10": -4.81, "PBEsol": -5.24, "HSE06": -4.49, "DD-PBE0": -4.68}}, "references'_moments_μB": {"the_free_atom": 4.0}, "mean_charge_levels_over_the_valence_edge_eV": {"r²SCAN": {"+2/+1": 2.54}, "r²SCAN+rVV10": {"+2/+1": 2.55, "+1/0": 3.71}, "PBEsol": {"+2/+1": 2.47, "+1/0": 3.23}, "HSE06": {"+2/+1": 3.18, "+1/0": 4.44}, "DD-PBE0": {"+2/+1": 4.72, "+1/0": 6.39}}, "methods_agree_on": {"the_stablest_charge": true, "the_sign_from_its_crystal": true, "the_sign_from_the_free_atom": true}, "by_charge": {"+1": {"mean_from_the_free_atom_eV": {"r²SCAN": -4.35, "r²SCAN+rVV10": -4.81, "PBEsol": -5.24, "HSE06": -4.49, "DD-PBE0": -4.68}, "r²SCAN_lowest_sites": {"cell 1": {"the_same_in_VASP_6.6.1_eV": 1.52, "charge_correction_in_that_eV": 0.56, "film's_bonds_changed": {"broken": {"Si–O": 1, "C–H": 1}, "made": {"Si–H": 1}}, "neighbours_Å": "O 1.93, C 2.27, O 2.32, O 2.46, O 2.53, O 2.89", "guest's_Bader_charge_e": 2.09, "cell's_moment_μB": 1.0, "guest's_Hirshfeld_moment_μB": 0.79, "highest_filled_level": {"over_the_film's_valence_edge_eV": 2.8, "share_on_the_guest": 0.7}, "lowest_empty_level": {"over_the_film's_valence_edge_eV": 4.43, "share_on_the_guest": 0.67}}, "cell 2": {"charge_correction_in_that_eV": 0.51, "film's_bonds_changed": {"broken": {"Si–O": 2, "C–H": 1}, "made": {"Si–C": 1, "Si–H": 1}}, "guest's_Bader_charge_e": 2.19, "cell's_moment_μB": 1.0, "guest's_Hirshfeld_moment_μB": 0.75, "highest_filled_level": {"over_the_film's_valence_edge_eV": 3.18, "share_on_the_guest": 0.67}, "lowest_empty_level": {"over_the_film's_valence_edge_eV": 5.11, "share_on_the_guest": 0.56}}, "cell 3": {"charge_correction_in_that_eV": 0.54, "film's_bonds_changed": {"broken": {"Si–O": 2, "C–H": 1}, "made": {"Si–C": 1, "Si–H": 1}}, "guest's_Bader_charge_e": 2.16, "cell's_moment_μB": 1.0, "guest's_Hirshfeld_moment_μB": 0.76, "highest_filled_level": {"over_the_film's_valence_edge_eV": 2.97, "share_on_the_guest": 0.66}, "lowest_empty_level": {"over_the_film's_valence_edge_eV": 4.72, "share_on_the_guest": 0.61}}, "cell 4": {"charge_correction_in_that_eV": 0.52, "film's_bonds_changed": {"broken": {"Si–O": 1}}, "guest's_Bader_charge_e": 2.19, "cell's_moment_μB": 1.0, "guest's_Hirshfeld_moment_μB": 0.77, "highest_filled_level": {"over_the_film's_valence_edge_eV": 2.47, "share_on_the_guest": 0.67}, "lowest_empty_level": {"over_the_film's_valence_edge_eV": 4.36, "share_on_the_guest": 0.63}}}}, "+2": {"mean_from_its_crystal_eV": {"r²SCAN": 1.93, "r²SCAN+rVV10": 1.68, "PBEsol": 1.91}, "mean_from_the_free_atom_eV": {"r²SCAN": -3.74, "r²SCAN+rVV10": -4.28, "PBEsol": -4.87, "HSE06": -4.1, "DD-PBE0": -4.43}, "r²SCAN_lowest_sites": {"cell 1": {"the_same_in_VASP_6.6.1_eV": 2.31, "charge_correction_in_that_eV": 2.08, "film's_bonds_changed": {"broken": {"Si–O": 1, "C–H": 1}, "made": {"Si–H": 1}}, "guest's_Bader_charge_e": 2.56, "cell's_moment_μB": 0, "highest_filled_level": {"over_the_film's_valence_edge_eV": -1.76, "share_on_the_guest": 0.14}, "lowest_empty_level": {"over_the_film's_valence_edge_eV": 1.86, "share_on_the_guest": 0.65}}, "cell 2": {"charge_correction_in_that_eV": 2.02, "film's_bonds_changed": {"broken": {"Si–O": 2, "C–H": 1}, "made": {"Si–C": 1, "Si–H": 1}}, "guest's_Bader_charge_e": 2.69, "cell's_moment_μB": 0, "lowest_empty_level": {"over_the_film's_valence_edge_eV": 2.31, "share_on_the_guest": 0.66}}, "cell 3": {"charge_correction_in_that_eV": 2.07, "film's_bonds_changed": {"broken": {"Si–O": 2, "C–H": 1}, "made": {"Si–C": 1, "Si–H": 1}}, "guest's_Bader_charge_e": 2.65, "cell's_moment_μB": 0, "lowest_empty_level": {"over_the_film's_valence_edge_eV": 2.29, "share_on_the_guest": 0.65}}, "cell 4": {"charge_correction_in_that_eV": 2.02, "film's_bonds_changed": {"broken": {"Si–O": 1}}, "guest's_Bader_charge_e": 2.7, "cell's_moment_μB": 0, "highest_filled_level": {"over_the_film's_valence_edge_eV": -0.88, "share_on_the_guest": 0.01}, "lowest_empty_level": {"over_the_film's_valence_edge_eV": 2.06, "share_on_the_guest": 0.66}}}}}, "doubts": ["The cells are too small for a higher charge, which may be stabler."], "run_times": ["relaxations with a learned potential, and not DFT, 24 runs (145 atoms): 9 to 46 s each on one shared H100.", "relaxations at each charge, in r²SCAN at the searches' cutoff, in our DFT code, 4 runs (145 atoms): 155 to 172 s each on one H100.", "single points in r²SCAN, then r²SCAN+rVV10, then PBEsol, with the search for lower states, in our DFT code, 16 runs (144 to 145 atoms): 49 to 410 s each on 8 vCPUs (AMD EPYC, AMD EPYC 9755).", "single points in HSE06, then DD-PBE0, with the search for lower states, in our DFT code, 4 runs (144 atoms): 18 to 22 s each on one H200.", "relaxations at each charge, in r²SCAN at the searches' cutoff, in our DFT code, 3 runs (145 atoms): 567 to 1,161 s each on 4 vCPUs (AMD EPYC 9755).", "single points in HSE06, then DD-PBE0, with the search for lower states, in our DFT code, 12 runs (145 atoms): 28 to 44 s each on one H100.", "relaxations of the film with the guest taken out, in r²SCAN at the searches' cutoff, in our DFT code, 4 runs (144 atoms): 418 to 978 s each on 4 vCPUs (AMD EPYC 9755).", "single points in r²SCAN, with the search for lower states, in our DFT code, 3 runs (144 atoms): 138 to 188 s each on 8 vCPUs (AMD EPYC 9755).", "the free atom in r²SCAN, in our DFT code (1 atoms): 1,480 s on 8 vCPUs (AMD EPYC 9755).", "the free atom in r²SCAN+rVV10, in our DFT code (1 atoms): 1,393 s on 8 vCPUs (AMD EPYC 9755).", "the free atom in PBEsol, in our DFT code (1 atoms): 1,204 s on 8 vCPUs (AMD EPYC 9755).", "the free atom in HSE06, in our DFT code (1 atoms): 2,988 s on 8 vCPUs (AMD EPYC 9755).", "the free atom in DD-PBE0, in our DFT code (1 atoms): 3,509 s on 8 vCPUs (AMD EPYC 9755).", "the guest's own crystal, relaxed in r²SCAN, in our DFT code (2 atoms): 22 s on 8 vCPUs (AMD EPYC 9755).", "the guest's own crystal, relaxed in r²SCAN+rVV10, in our DFT code (2 atoms): 23 s on 8 vCPUs (AMD EPYC 9755).", "the guest's own crystal, relaxed in PBEsol, in our DFT code (2 atoms): 19 s on 8 vCPUs (AMD EPYC 9755)."]}